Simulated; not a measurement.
{"formula": "CsMg3ZnAs3", "space_group": "Pmm2", "property": "band gap", "method": {"name": "HSE06, without phonons or spin–orbit coupling, but for the values that name the coupling", "program": "dft", "known_error": "In our tests on 150 semiconductors to which it gave 1 to 4 eV, HSE06 missed the measured gap by 0.3 eV on average, and was up to about 1 eV too narrow in ionic ones."}, "notes": ["In our tests on 16 gaps under 4 eV, HSE06 with the coupling was 0.2 eV narrower than measured on average, and it can be 1 eV narrower in an ionic crystal.", "Coordinates of k are in the reciprocal axes of the conventional cell."], "structure": {"cell": {"a": 4.307, "b": 4.444, "c": 10.658}, "sites": [["Cs", "1a", 0, 0, 0], ["Mg", "1b", 0, 0.5, 0.3499], ["Mg", "1c", 0.5, 0, 0.341], ["Mg", "1c", 0.5, 0, 0.6544], ["Zn", "1b", 0, 0.5, 0.6621], ["As", "1a", 0, 0, 0.5022], ["As", "1d", 0.5, 0.5, 0.2159], ["As", "1d", 0.5, 0.5, 0.7822]], "relaxed_in": "r²SCAN+rVV10", "starting_structure": "a calculated one from the Open Quantum Materials Database"}, "values": {"band_gap_eV": 1.69, "gap_type": "indirect", "valence_top_at": "Γ", "conduction_bottom_at": "zone-boundary point k = (0.5, 0.5, 0)", "least_direct_gap_eV": 1.82, "least_direct_gap_at": "Γ", "band_gap_with_spin_orbit_eV": 1.6}, "ground_state": {"method": "r²SCAN+rVV10", "program": "dft", "energy_above_hull_meV_per_atom": 6, "band_gap_eV": 1.43, "magnetic_order": "none"}, "notes_on_the_results": {"notes": ["The gap with spin–orbit coupling is HSE06's, less the 0.09 eV that the coupling takes from the gap in r²SCAN on this structure."]}, "run_times": {"this_property": ["HSE06 single point with band energies (8 atoms, 108 k-points, bands at 9 k-points): 28 s on 16 vCPUs (AMD EPYC).", "r²SCAN single point, 2 runs (8 atoms): 9 s (60 k-points) and 15 s (196 k-points) on 4 vCPUs.", "r²SCAN single point with band energies, 2 runs (8 atoms, 60 k-points): 9 s (bands at 8 k-points) and 16 s (bands at 86 k-points) on 4 vCPUs (Intel Xeon).", "r²SCAN+SOC single point with band energies (8 atoms, 60 k-points, with a search for the band edges over many further k-points): 25 s on 16 vCPUs (AMD EPYC).", "Together these used 17 vCPU-minutes.", "Of these, the runs added for a study of the band edges with spin–orbit coupling (methods run: r²SCAN, r²SCAN+SOC) used 9.9 vCPU-minutes.", "A calculation may also rest on runs that weren't added for it."]}}